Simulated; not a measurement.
{"formula": "CsLiSrI4", "space_group": "P2_1/m", "property": "relaxed structure and formation energy", "method": {"name": "r²SCAN+rVV10", "program": "our DFT code"}, "notes": ["A learned potential took the relaxation's first steps, and DFT finished it. No distortion of lower symmetry was looked for, except any that an order of spins or orbitals brings, so the crystal may be unstable against one.", "The values with spin–orbit coupling rest on a further run, with no atom moved. All the others leave it out. In our tests on six compounds, our DFT code and VASP differed by 0.01 eV per atom on average in the coupling's effect on the formation energy.", "The hull is built from a list of measured and predicted phases of these elements, in the same method. Most of those were relaxed by a learned potential and then loosely by DFT, which in a few left the potential's cell as it was.", "A label such as I1 counts that element's sites, in the structure's order.", "The formation energy is relative to bcc Cs, bcc Li, fcc Sr (ferromagnetic in r²SCAN+rVV10, unlike the real metal; the moments lower that metal by about 8 meV per Sr atom) and solid I₂.", "Our list of phases has no other structure of this formula, so none was compared.", "The gap of a halide in r²SCAN+rVV10 is typically 25 to 35% too narrow, by our tests.", "With spin–orbit coupling a gap in r²SCAN+rVV10 is usually too narrow, so it needn't be nearer the real one than the gap without."], "structure": {"cell": {"a": 7.495, "b": 7.985, "c": 10.318, "beta": 110.52}, "sites": [["Cs", "2e", 0.2327, 0.25, 0.0553], ["Li", "2e", 0.7817, 0.25, 0.6821], ["Sr", "2e", 0.2278, 0.25, 0.5549], ["I", "2e", 0.5564, 0.25, 0.417], ["I", "2e", 0.593, 0.25, 0.8598], ["I", "4f", 0.0284, 0.5084, 0.7169]], "relaxed_in": "r²SCAN+rVV10", "before_relaxation": {"source": "a calculated one from the Alexandria database", "space_group": "P2_1/m", "cell": {"a": 7.779, "b": 8.215, "c": 10.494, "beta": 109.33}, "sites": [["Cs", "2e", 0.2463, 0.25, 0.0555], ["Li", "2e", 0.7713, 0.25, 0.6741], ["Sr", "2e", 0.2216, 0.25, 0.5524], ["I", "2e", 0.5441, 0.25, 0.4169], ["I", "2e", 0.5736, 0.25, 0.8446], ["I", "4f", 0.0161, 0.5038, 0.71]]}}, "values": {"formation_energy_eV_per_atom": -1.733, "energy_above_hull_meV_per_atom": 21, "cohesive_energy_eV_per_atom": 3.18, "band_gap_eV": 4.16, "gap_is_direct": false, "least_direct_gap_eV": 4.2, "density_g_per_cm3": 4.22, "volume_Å3_per_atom": 41.31, "magnetic_order": "none", "formation_energy_with_spin_orbit_eV_per_atom": -1.717, "band_gap_with_spin_orbit_eV": 3.93, "least_direct_gap_with_spin_orbit_eV": 3.97, "dimensions_of_bonding": 3, "is_polar": false, "nearest_neighbours_Å": {"Li–I": 2.66, "Sr–I": 3.25, "Cs–I": 3.67}, "neighbours": {"Cs": "9 I at 3.67 to 4.50 Å and 1 Li at 4.14 Å", "Li": "4 I (1 at 2.66, 1 at 2.68 and 2 at 2.71 Å) [LiI₄ tetrahedron, angles 99 to 114°]", "Sr": "6 I at 3.25 to 3.39 Å [SrI₆ trigonal prism]", "I1": "1 Li at 2.66 Å, 1 Sr at 3.25 Å and 1 Cs at 3.67 Å", "I2": "1 Li at 2.68 Å, 1 Sr at 3.37 Å and 4 Cs (1 at 3.90, 2 at 4.20 and 1 at 4.50 Å)", "I3": "1 Li at 2.71 Å, 2 Sr at 3.32 and 3.39 Å and 2 Cs at 3.88 and 4.04 Å"}, "shortest_distances_of_other_pairs_Å": {"Li–Sr": 3.89}, "lowest_mixture_of_other_formulas": [{"formula": "CsSr2I5", "space_group": "P2_1/c", "share_of_atoms": 0.571, "formation_energy_eV_per_atom": -1.937, "structure_is_from": "the Materials Project"}, {"formula": "Cs3Li2I5", "space_group": "C2/m", "share_of_atoms": 0.238, "formation_energy_eV_per_atom": -1.628, "structure_is_from": "the Materials Project"}, {"formula": "LiI", "space_group": "Fm-3m", "share_of_atoms": 0.191, "formation_energy_eV_per_atom": -1.365, "structure_is_from": "the Materials Project"}], "energy_above_that_mixture_meV_per_atom": 21}, "notes_on_the_results": {"notes": ["Through its 4 I, Li shares edges with 2 Sr, and corners with 2 Sr. Through its 6 I, Sr shares edges with 2 Li and 2 Sr, and corners with 2 Li. That count leaves out Cs.", "No moments survive from a start with parallel spins.", "The band gap is indirect, from Γ to the zone-boundary point k = (0.5, 0, 0). The least direct gap lies at Γ. Here k is in the reciprocal axes of the conventional cell."], "on_the_method": {"known_error": "On compounds with a large volume per atom in our tests, it missed measured formation enthalpies by 0.06 eV per atom and volumes by 1.7% on average. Its competing phases and elements may have used any of our builds. Put on one zero, their energies agreed within 0.13 meV per atom in nine of ten, but about one magnetic run in fifty ended in another state."}}, "run_times": {"relaxation_and_ground_state": ["The learned potential PET-MAD, first guess at the structure, which DFT may not use (14 atoms): 9 s on 4 vCPUs (Intel Xeon).", "Our DFT code, r²SCAN+rVV10 single point (14 atoms, 3×3×3 k-mesh, spin-polarised): 6 s on 16 vCPUs (AMD EPYC).", "Our DFT code, r²SCAN+rVV10 single point (14 atoms, 12 k-points): 12 s on 4 vCPUs (Intel Xeon).", "Our DFT code, r²SCAN+rVV10 relaxation, 2 runs (14 atoms): 14 s (72 k-points, 2 steps) and 35 s (3×3×3 k-mesh, 7 steps) on 16 vCPUs (Intel Xeon).", "Our DFT code, r²SCAN+rVV10 single point with band energies, 2 runs (14 atoms, 3×3×3 k-mesh): 7 s (bands at 19 k-points) and 15 s (bands at 51 k-points) on 16 vCPUs (Intel Xeon).", "Our DFT code, r²SCAN+rVV10+SOC single point with band energies, 2 runs (14 atoms, 12 k-points): 23 s (with a search for the band edges over many further k-points) and 34 s (bands at 11 k-points) on 16 vCPUs (Intel Xeon).", "Together these used 37 vCPU-minutes."]}}